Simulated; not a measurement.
{"formula": "CaPdSi", "space_group": "Imm2", "property": "band gap", "method": {"name": "HSE06, without phonons or spin–orbit coupling", "program": "dft", "known_error": "In our tests HSE06 closed several narrow gaps, of up to 0.3 eV, and an optical one of 0.75 eV. A zero can also be false where the real crystal has a lower symmetry."}, "caution": "The crystal's structure or ground state is in some doubt; see the notes after the results.", "structure": {"cell": {"a": 4.323, "b": 7.164, "c": 7.36}, "sites": [["Ca", "2a", 0, 0, 0], ["Ca", "2b", 0, 0.5, 0.1073], ["Pd", "4d", 0, 0.2054, 0.3932], ["Si", "4d", 0, 0.3239, 0.7207]], "relaxed_in": "r²SCAN", "starting_structure": "a calculated one from the Open Quantum Materials Database"}, "values": {"band_gap_eV": 0.0}, "ground_state": {"method": "r²SCAN", "program": "dft", "energy_above_hull_meV_per_atom": 24, "band_gap_eV": 0.0, "magnetic_order": "none"}, "notes_on_the_results": {"notes": ["The remaining notes are on the crystal's structure and ground state.", "Another structure of this formula, one from the Materials Project in space group P2_1/c, lies 16 meV per atom below the crystal."]}, "run_times": {"this_property": ["HSE06 single point with band energies (6 atoms, 144 k-points, bands at 5 k-points): 24 s on 16 vCPUs (AMD EPYC)."]}}